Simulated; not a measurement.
{"formula": "InCrO4F", "space_group": "C2/m", "property": "refractive index and optical absorption", "method": {"name": "r²SCAN by independent particles, moved to HSE06's gap, without excitons, local fields, phonons or spin–orbit coupling", "program": "dft", "known_error": "In our tests on 54 crystals with direct gaps over 1.2 eV, it missed the refractive index measured below the gap by 3% on average, while Abbe numbers were about a quarter too high, and absorption near the edge was often only half the measured."}, "notes": ["The chromate ion also absorbs light below this gap, by an excitation within the ion, so the gap is no edge of absorption. The onsets and the Abbe number are then too high, and the index too low.", "The onsets share the error of HSE06's gap. We have no test on chromates, and in our tests on 35 oxides of other early transition metals with wide gaps, HSE06 lay 1.0 eV above the measured edge of absorption on average.", "Coordinates of k are in the reciprocal axes of the conventional cell.", "The remaining notes are on the crystal's structure and ground state.", "In a chromate or an alkali metal's vanadate, the gap in r²SCAN can be too wide, as four were by 15 to 23% in our tests."], "values": {"refractive_index_at_long_wavelengths": 1.92, "electronic_permittivity": 3.69, "refractive_index_at_589_nm": 2.0, "refractive_index_at_589_nm_by_polarisation": {"perpendicular to the bc plane": 1.96, "along c": 1.99, "along b": 2.03}, "birefringence_at_long_wavelengths": 0.058, "birefringence_at_589_nm": 0.071, "abbe_number": 16, "onset_of_direct_absorption_at_1_per_μm_eV": 3.93, "onset_above_band_gap_eV": 0.1, "onset_of_direct_absorption_at_10_per_μm_eV": 4.24, "direct_absorption_at_589_nm_per_μm": 0, "efficiency_of_an_ideal_solar_cell_0.5_μm_thick_by_direct_absorption_percent": 0.1}, "structure": {"cell": {"a": 8.607, "b": 6.9, "c": 8.431, "beta": 119.31}, "sites": [["In", "4i", 0.1744, 0, 0.2082], ["Cr", "4i", 0.3528, 0, 0.6885], ["O", "4i", 0.1998, 0, 0.4724], ["O", "4i", 0.4515, 0, 0.2982], ["O", "8j", 0.1703, 0.3081, 0.2114], ["F", "4i", 0.1065, 0, 0.9325]], "relaxed_in": "r²SCAN", "starting_structure": "a calculated one from the Alexandria database"}, "ground_state": {"method": "r²SCAN", "program": "dft", "energy_above_hull_meV_per_atom": 0, "magnetic_order": "none"}, "notes_on_the_results": {"notes": ["Every transition is moved up by 1.10 eV, which makes the least direct gap 3.93 eV, as in HSE06. The band gap in HSE06 is 3.82 eV, and without phonons nothing is absorbed between the two.", "The transition across r²SCAN's least direct gap, at a point near k = (0.67, 0, −0.23), is weak: its Kane energy 2|p|²/m is 0.29 eV, as a mean over polarisations. No transition at that point up to 3.0 eV higher has a mean Kane energy of 1 eV.", "Some polarisation reaches 1 per μm at 3.93 eV, and at 4.22 eV all of them do, a spread of 0.29 eV. The first polarisation lies along b and the last at 18° from c, 90° apart.", "Up to 11 eV, the mean ε₂, smoothed, has peaks of 5.6 at 4.6 eV, 3.5 at 5.7 eV, 5.1 at 6.6 eV and 4.4 at 7.4 eV."]}, "run_times": {"this_property": ["HSE06 single point with band energies (14 atoms, 48 k-points, bands at 5 k-points): 25 s on 16 vCPUs (AMD EPYC).", "r²SCAN single point with independent-particle optics, 2 runs (14 atoms, 98 k-points): 18 s (1 k-point for the optics, 34 empty bands) and 3.6 min (56 empty bands) on 4 vCPUs (AMD EPYC).", "Together these used 22 vCPU-minutes."]}}